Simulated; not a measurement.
{"formula": "Sr2HfZrAs4", "space_group": "P2/m", "property": "relaxed structure and formation energy", "method": {"name": "r²SCAN", "program": "dft", "known_error": "On compounds other than oxides and halides in our tests, it missed measured formation enthalpies by 0.06 eV per atom and volumes by 1.6% on average. Its competing phases and elements may have used any of our builds. Put on one zero, their energies agreed within 0.13 meV per atom in nine of ten, but about one magnetic run in fifty ended in another state."}, "notes": ["A learned potential took the relaxation's first steps, and DFT finished it. No distortion of lower symmetry was looked for, except any that an order of spins or orbitals brings, so the crystal may be unstable against one.", "The values with spin–orbit coupling rest on a further run, with no atom moved. All the others leave it out.", "The hull is built from a list of measured and predicted phases of these elements, in the same method. Most of those were relaxed by a learned potential and then loosely by DFT, which in a few left the potential's cell as it was.", "In our tests the cohesive energies of 22 transition metals missed by 0.4 eV per atom on average, and a compound carries its elements' errors in proportion.", "The states at the Fermi level are averaged over about 0.1 eV.", "A label such as Sr1 counts that element's sites, in the structure's order.", "Our list of phases has no other structure of this formula, so none was compared."], "structure": {"cell": {"a": 6.98, "b": 4.029, "c": 7.429, "beta": 108.24}, "sites": [["Sr", "1a", 0, 0, 0], ["Sr", "1e", 0.5, 0.5, 0], ["Hf", "1f", 0, 0.5, 0.5], ["Zr", "1g", 0.5, 0, 0.5], ["As", "2m", 0.2351, 0, 0.7111], ["As", "2n", 0.2606, 0.5, 0.2878]], "relaxed_in": "r²SCAN", "before_relaxation": {"source": "a calculated one from the Alexandria database", "space_group": "P2/m", "cell": {"a": 6.976, "b": 4.039, "c": 7.464, "beta": 108.19}, "sites": [["Sr", "1a", 0, 0, 0], ["Sr", "1e", 0.5, 0.5, 0], ["Hf", "1f", 0, 0.5, 0.5], ["Zr", "1g", 0.5, 0, 0.5], ["As", "2m", 0.235, 0, 0.7115], ["As", "2n", 0.2601, 0.5, 0.2873]]}}, "values": {"formation_energy_eV_per_atom": -1.354, "energy_above_hull_meV_per_atom": 0, "cohesive_energy_eV_per_atom": 4.74, "band_gap_eV": 0.0, "states_at_fermi_level_per_eV_per_atom": 0.1, "unenhanced_sommerfeld_coefficient_mJ_per_K2_per_mol_of_atoms": 0.24, "density_g_per_cm3": 6.23, "volume_Å3_per_atom": 24.8, "magnetic_order": "none", "formation_energy_with_spin_orbit_eV_per_atom": -1.354, "band_gap_with_spin_orbit_eV": 0.0, "states_at_fermi_level_with_spin_orbit_per_eV_per_atom": 0.11, "dimensions_of_bonding": 3, "is_polar": false, "nearest_neighbours_Å": {"Hf–As": 2.75, "Zr–As": 2.77, "Sr–As": 3.08}, "neighbours": {"Sr1": "6 As at 3.08 Å [SrAs₆ octahedron, angles 81 to 99°]", "Sr2": "6 As at 3.10 Å [SrAs₆ octahedron, angles 81 to 99°]", "Hf": "6 As (2 at 2.75 and 4 at 2.76 Å) [HfAs₆ octahedron, angles 86 to 94°]", "Zr": "6 As at 2.77 Å [ZrAs₆ octahedron, angles 86 to 94°]", "As1": "2 Hf at 2.76 Å, 1 Zr at 2.77 Å and 3 Sr (1 at 3.08 and 2 at 3.10 Å)", "As2": "1 Hf at 2.75 Å, 2 Zr at 2.77 Å and 3 Sr (2 at 3.08 and 1 at 3.10 Å)"}, "lowest_mixture_of_other_formulas": [{"formula": "SrHfAs2", "space_group": "R-3m", "share_of_atoms": 0.5, "formation_energy_eV_per_atom": -1.328, "structure_is_from": "Alexandria"}, {"formula": "SrZrAs2", "space_group": "R-3m", "share_of_atoms": 0.5, "formation_energy_eV_per_atom": -1.38, "structure_is_from": "Alexandria"}], "energy_above_that_mixture_meV_per_atom": 0}, "notes_on_the_results": {"notes": ["Through its 6 As, Sr1 shares edges with 6 Sr, 4 Hf and 2 Zr, and corners with 6 Zr. Through its 6 As, Sr2 shares edges with 6 Sr, 2 Hf and 4 Zr, and corners with 6 Hf. Through its 6 As, Hf shares edges with 6 Sr, 2 Hf and 4 Zr, and corners with 6 Sr. Through its 6 As, Zr shares edges with 6 Sr, 4 Hf and 2 Zr, and corners with 6 Sr.", "The formation energy is relative to fcc Sr (ferromagnetic in r²SCAN, unlike the real metal; the moments lower that metal by about 8 meV per Sr atom), hcp Hf, ω-Zr (lower in r²SCAN than its usual form) and black As (not its usual form).", "No moments survive from a start with parallel spins.", "It has no gap, as the valence and conduction bands overlap, by at least 0.67 eV.", "With spin–orbit coupling it has no gap, as the valence and conduction bands overlap by at least 0.63 eV. Without it there is none, as they overlap by at least 0.67 eV. The two overlaps come from different k-points, so a change in them needn't all be the coupling's."]}, "run_times": {"relaxation_and_ground_state": ["The learned potential PET-MAD, first guess at the structure, which DFT may not use (8 atoms): 18 s on 4 vCPUs (Intel Xeon).", "r²SCAN single point, 3 runs (8 atoms): from 11 s (50 k-points, spin-polarised) to 25 s (168 k-points, spin-polarised, light settings) on 4 vCPUs (AMD EPYC), summing to 51 s.", "r²SCAN single point (8 atoms, 420 k-points): 9 s on 16 vCPUs (AMD EPYC).", "r²SCAN relaxation (8 atoms, 200 k-points, 4 steps): 12 s on 16 vCPUs (AMD EPYC).", "r²SCAN single point with band energies, 2 runs (8 atoms, 240 k-points): 14 s (bands at 324 k-points) and 24 s (bands at 1,100 k-points) on 16 vCPUs (AMD EPYC).", "r²SCAN single point with band energies, 2 runs (8 atoms, 240 k-points): 20 s (bands at 18 k-points) and 21 s (bands at 15 k-points) on 4 vCPUs (AMD EPYC).", "r²SCAN single point with density of states (8 atoms, 96 k-points, 768-point k-mesh for the density of states): 12 s on 16 vCPUs (AMD EPYC).", "r²SCAN+SOC single point with density of states (8 atoms, 96 k-points, 768-point k-mesh for the density of states): 40 s on 16 vCPUs (AMD EPYC).", "r²SCAN+SOC single point with band energies (8 atoms, 96 k-points, bands at 14 k-points): 16 s on 16 vCPUs (AMD EPYC).", "Together these used 41 vCPU-minutes."]}}